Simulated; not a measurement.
{"formula": "RuPtAg", "space_group": "P4/nmm", "property": "relaxed structure and formation energy", "method": {"name": "r²SCAN", "program": "dft", "known_error": "On alloys and other crystals with few anions or none in our tests, it missed measured formation enthalpies by 0.05 eV per atom and volumes by 1.5% on average. Its competing phases and elements may have used any of our builds. Put on one zero, their energies agreed within 0.13 meV per atom in nine of ten, but about one magnetic run in fifty ended in another state."}, "notes": ["A learned potential took the relaxation's first steps, and DFT finished it. No distortion of lower symmetry was looked for, except any that an order of spins or orbitals brings, so the crystal may be unstable against one.", "The values with spin–orbit coupling rest on a further run, with no atom moved. All the others leave it out.", "The hull is built from a list of measured and predicted phases of these elements, in the same method. Most of those were relaxed by a learned potential and then loosely by DFT, which in a few left the potential's cell as it was.", "In our tests the cohesive energies of 22 transition metals missed by 0.4 eV per atom on average, and a compound carries its elements' errors in proportion.", "The states at the Fermi level are averaged over about 0.1 eV.", "The formation energy is relative to hcp Ru, fcc Pt and fcc Ag.", "Our list of phases has no other structure of this formula, so none was compared."], "structure": {"origin_choice": 2, "cell": {"a": 2.744, "c": 12.124}, "sites": [["Ru", "2c", 0.25, 0.25, 0.072], ["Pt", "2c", 0.25, 0.25, 0.768], ["Ag", "2c", 0.25, 0.25, 0.4097]], "relaxed_in": "r²SCAN", "before_relaxation": {"source": "a calculated one from the Alexandria database", "space_group": "P4/nmm", "origin_choice": 2, "cell": {"a": 2.772, "c": 12.218}, "sites": [["Ru", "2c", 0.25, 0.25, 0.0723], ["Pt", "2c", 0.25, 0.25, 0.7678], ["Ag", "2c", 0.25, 0.25, 0.4096]]}}, "values": {"formation_energy_eV_per_atom": -0.006, "energy_above_hull_meV_per_atom": 48, "cohesive_energy_eV_per_atom": 4.96, "band_gap_eV": 0.0, "states_at_fermi_level_per_eV_per_atom": 0.64, "unenhanced_sommerfeld_coefficient_mJ_per_K2_per_mol_of_atoms": 1.52, "density_g_per_cm3": 14.7, "volume_Å3_per_atom": 15.21, "magnetic_order": "none", "formation_energy_with_spin_orbit_eV_per_atom": 0.001, "band_gap_with_spin_orbit_eV": 0.0, "states_at_fermi_level_with_spin_orbit_per_eV_per_atom": 0.65, "dimensions_of_bonding": 3, "is_polar": false, "nearest_neighbours_Å": {"Ru–Ru": 2.61, "Ag–Ag": 2.74, "Ru–Pt": 2.74}, "neighbours": {"Ru": "8 Ru (4 at 2.61 and 4 at 2.74 Å) and 4 Pt at 2.74 Å [cuboctahedron]", "Pt": "4 Ru at 2.74 Å, 4 Pt at 2.74 Å and 4 Ag at 2.90 Å [cuboctahedron]", "Ag": "8 Ag (4 at 2.74 and 4 at 2.92 Å) and 4 Pt at 2.90 Å [cuboctahedron]"}, "lowest_mixture_of_other_formulas": [{"formula": "PtAg", "space_group": "R-3m", "share_of_atoms": 0.667, "formation_energy_eV_per_atom": -0.082, "structure_is_from": "the Materials Project"}, {"formula": "Ru", "share_of_atoms": 0.333}], "energy_above_that_mixture_meV_per_atom": 48}, "notes_on_the_results": {"notes": ["No lower state came from starting with parallel or opposed spins."]}, "run_times": {"relaxation_and_ground_state": ["The learned potential PET-MAD, first guess at the structure, which DFT may not use (6 atoms): 13 s on 4 vCPUs (AMD EPYC).", "r²SCAN single point, 11 runs: from 7 s (6 atoms, 324 k-points, light settings) to 31 s (12 atoms, 196 k-points, spin-polarised, light settings) on 4 vCPUs (AMD EPYC), summing to 2.5 min.", "r²SCAN single point (12 atoms, 200 k-points, spin-polarised, light settings): 14 s on 16 vCPUs (AMD EPYC).", "r²SCAN relaxation (6 atoms, 392 k-points, 5 steps): 15 s on 4 vCPUs (AMD EPYC).", "r²SCAN relaxation (6 atoms, 972 k-points, 5 steps): 10 s on 16 vCPUs (AMD EPYC).", "r²SCAN single point with band energies (6 atoms, 484 k-points, bands at 241 k-points): 18 s on 4 vCPUs (AMD EPYC).", "r²SCAN single point with density of states (6 atoms, 363 k-points, 2,904-point k-mesh for the density of states): 18 s on 4 vCPUs (AMD EPYC).", "r²SCAN+SOC single point with density of states (6 atoms, 363 k-points, 2,904-point k-mesh for the density of states): 21 s on 16 vCPUs (AMD EPYC).", "Together these used 26 vCPU-minutes."]}}